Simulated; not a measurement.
{"formula": "Ca2Pt6SiB", "space_group": "R-3m", "property": "Bader charges", "method": {"name": "r²SCAN, with Bader's analysis of the density", "program": "our DFT code", "known_error": "In our tests on over 100 crystals, our DFT code's and VASP's mean charges of an element differed by 0.01 e in the median, and by about 0.3 e at most, in perchlorates, where our DFT code's match a calculation with all the electrons."}, "notes": ["A Bader charge is not an oxidation state: in a salt it's usually smaller, and in an alloy it also counts how the atoms share the space.", "Our own script averages the atoms' charges, and gives any maximum of the density on a bond between two like atoms of a non-metal or metalloid to those atoms.", "Electrons between the atoms, as in an electride, count as an atom's unless the density has a maximum there.", "The values leave out spin–orbit coupling."], "structure": {"cell": {"a": 5.69, "c": 18.435}, "sites": [["Ca", "6c", 0, 0, 0.2881], ["Pt", "18h", 0.1579, 0.8421, 0.1025], ["Si", "3a", 0, 0, 0], ["B", "3b", 0, 0, 0.5]], "relaxed_in": "r²SCAN", "starting_structure": "a calculated one from the Alexandria database"}, "values": {"mean_charges_e": {"Ca": 1.46, "Pt": -0.72, "Si": 1.1, "B": 0.28}, "mean_basin_volumes_Å3": {"Ca": 12.8, "Pt": 21.8, "Si": 10.7, "B": 5.4}}, "ground_state": {"method": "r²SCAN", "program": "our DFT code", "energy_above_hull_meV_per_atom": 45, "magnetic_order": "none"}, "run_times": {"this_property": ["Our DFT code, r²SCAN single point with Bader charges (10 atoms, 675 k-points): 41 s on 4 vCPUs (AMD EPYC)."]}}